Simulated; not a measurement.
{"material": "amorphous SiO₂/largely crystalline HfO₂ with an oxide layer of 50% Gd and 50% Ta", "family": "dipole layers between amorphous silica and largely crystalline hafnia", "design": {"dopant": "Gd", "codopant": "Ta", "share": 50}, "added_cations_1e14_per_cm2": {"Gd": 3.63, "Ta": 3.63}, "method": "Learned potentials made this structure. NEP89 quenched the two films, and PET-MAD relaxed them, and then, with every mass set to 25 u, melted the middle of the stack at 5000 K, held it at 3200 K for 4.5 ps, cooled it to 1400 K in 9 ps and then to 100 K, and relaxed it. r²SCAN in VASP at 420 eV (PAW, Γ point, dipole correction) then relaxed it for up to 12 steps, towards 0.12 eV/Å. Atoms tagged 0 stayed where the potentials put them, and those tagged 2 moved as one body. A threshold shift is the vacuum step of a blank, which is the same stack with a layer of HfO₂, less this stack's. The learned potential is poor for open 4f shells, so it melted Y in place of Gd, and only the DFT relaxation tells the two apart. There Gd is trivalent, with its 4f electrons held in the core, so their levels are left out of the gap. Our DFT code has no PAW file of Eu, Gd or Yb with 4f in the core, so VASP calculated these cells. The undoped ones are our DFT code's.", "check_against_measurements": "This method missed its check: for six elements, differences between mean shifts were 0.32 V off, where 0.25 was allowed and predicting no change gives 0.44. That supports a large change's direction, and not its size. The other quantities are unchecked. Measured with Gd alone, in other stacks: about −0.35 V from a cap of unknown dose, though +0.11 V without the gate's silicon overlayer (Caraveo-Frescas et al., Applied Physics Letters, 2012).", "limits": "There is no silicon channel, gate metal or fixed charge, and the layer was put at the interface by hand. The potentials have no explicit long-range electrostatics. PET-MAD's energies favour large dipoles more than r²SCAN's do, so it probably exaggerates differences between layers. The slab's free faces can set its gap. The melt's height is fixed by an assumed volume for each oxide, which the added thickness mostly repeats.", "note": "This is one small glass. Its step scatters from glass to glass by 0.6 to 1.2 V, depending on the layer, so only the mean of many is a prediction. A state's shares are of its weight inside VASP's PAW spheres, and another division would give other shares.", "zero_of_the_shifts": "The blank only adds HfO₂ to HfO₂, which should shift nothing, yet its vacuum step lies 0.26 ± 0.05 V from that of the stack with no layer, for an unknown cause. So the zero of these shifts is unsure by about that much, and those from the blank were mostly more negative than the measured ones. This layer's mean shift is negative from the blank and positive from the stack with no layer, so the calculation doesn't show which way it moves a threshold.", "threshold_shift_of_all_cells_V": {"mean": -0.164, "standard_error": 0.07, "cells": 128, "mean_from_the_stack_with_no_layer": 0.1}, "r2SCAN": {"vacuum_step_hafnia_less_silica_eV": -1.019, "slab_gap_eV": 3.264, "highest_filled_state_shares": {"O": 0.93, "Si": 0.0, "Hf": 0.07, "Ta": 0.0, "Gd": 0.0}, "lowest_empty_state_shares": {"O": 0.15, "Si": 0.02, "Hf": 0.01, "Ta": 0.73, "Gd": 0.09}, "threshold_shift_V": -0.925, "largest_force_left_eV_per_angstrom": 0.133, "dopants": {"Gd": {"effective_coordination_number": 5.36, "oxygen_bond_angstrom": 2.293, "share_of_its_oxygens_on_Si": 0.42, "share_of_its_oxygens_on_Hf": 0.53}, "Ta": {"effective_coordination_number": 5.65, "oxygen_bond_angstrom": 1.984, "share_of_its_oxygens_on_Si": 0.27, "share_of_its_oxygens_on_Hf": 0.64}}, "Si_O_Si_bridges": 42, "oxygens_on_one_Si": 12, "O_O_bonds": 0}, "structure_from_the_learned_potentials": {"cell_angstrom": [10.5, 10.5, 30.0], "elements": "O O O O O Si Si O Si Si Si Si O O O O O O Si O O O Si O Si Si O Si Si O O O O O O Si O O O O Si O O O O Si Si Si O O O Si Si Si O O O O O O O Si O O O Si O O Si Si O O Hf Hf O Hf Hf O Hf O O O O O Hf O O O O Hf O O Hf Hf Hf Hf Hf O Hf O O Hf Hf O O O O O O O O Hf O O Hf O Hf O O O O O Hf O O Hf O O O O O Hf O O O O Hf O Hf O O O Hf O Ta O Ta Gd Gd O O O O Gd O Ta Gd O O O O O O O O O O Ta", "tags": "111000101010110100111100010011000101110011101011010100111101110001110000212121122211121111122121111122212111222222222221211111122122211121121222111111111111111111111111", "positions_angstrom": [[7.105, 0.665, 9.724], [1.05, 8.011, 9.642], [8.327, 10.244, 13.415], [3.056, 2.138, 5.524], [9.836, 2.84, 7.817], [6.588, 8.017, 8.774], [1.298, 9.493, 13.922], [6.633, 6.939, 7.57], [2.657, 8.232, 9.525], [5.746, 5.693, 7.082], [8.091, 5.596, 13.614], [9.728, 3.36, 6.262], [1.8, 9.967, 17.128], [4.197, 2.193, 13.602], [7.892, 8.933, 8.619], [9.921, 1.444, 12.384], [4.562, 0.267, 6.691], [6.863, 2.815, 7.757], [7.821, 6.91, 11.109], [0.037, 3.843, 11.651], [0.944, 3.164, 15.602], [6.532, 7.253, 10.193], [1.737, 2.535, 6.358], [1.404, 1.349, 7.434], [3.181, 6.99, 6.937], [0.225, 6.648, 9.991], [0.522, 5.616, 8.766], [4.098, 9.515, 7.558], [9.529, 10.376, 12.291], [2.843, 9.019, 13.573], [2.936, 9.624, 8.71], [5.341, 8.984, 8.447], [10.031, 4.957, 6.388], [8.363, 2.71, 10.707], [1.696, 6.51, 6.536], [9.922, 2.479, 11.14], [3.346, 8.261, 11.005], [0.676, 8.467, 14.975], [3.284, 7.019, 8.572], [5.412, 4.876, 8.443], [5.096, 1.066, 12.957], [0.352, 1.852, 9.955], [7.557, 5.616, 12.07], [1.871, 3.975, 7.126], [7.38, 4.408, 14.493], [6.883, 3.196, 6.162], [0.484, 5.096, 12.573], [6.219, 4.394, 15.646], [3.531, 8.483, 6.435], [4.722, 4.918, 15.242], [0.426, 2.668, 5.402], [3.925, 8.995, 12.32], [5.512, 3.273, 8.557], [0.095, 1.511, 8.389], [9.11, 6.79, 10.141], [0.352, 9.508, 12.618], [0.75, 6.255, 11.466], [7.586, 6.954, 14.417], [6.562, 4.777, 6.033], [6.433, 1.603, 12.178], [9.15, 10.023, 10.764], [8.404, 10.262, 9.348], [9.449, 0.382, 8.292], [4.343, 6.039, 6.357], [8.344, 2.953, 5.554], [6.922, 1.965, 10.681], [5.699, 2.847, 10.087], [5.278, 8.291, 12.942], [0.892, 5.282, 7.228], [4.426, 1.811, 6.315], [4.299, 2.592, 7.738], [5.72, 2.302, 5.467], [7.582, 1.722, 24.168], [5.945, 10.249, 19.069], [2.329, 0.579, 24.587], [0.564, 6.374, 20.617], [4.081, 1.729, 24.168], [5.763, 9.252, 20.844], [0.742, 7.944, 16.857], [2.326, 5.832, 24.595], [0.578, 2.982, 22.589], [9.329, 8.272, 24.537], [9.326, 7.317, 20.28], [1.385, 0.475, 14.597], [0.773, 3.113, 20.318], [5.833, 0.578, 24.591], [2.375, 4.196, 20.976], [2.479, 9.459, 20.949], [3.061, 1.82, 16.777], [4.753, 2.345, 17.673], [9.608, 4.623, 21.006], [0.576, 5.507, 22.781], [4.076, 6.982, 24.165], [0.988, 1.314, 16.334], [9.329, 9.64, 23.059], [4.146, 5.029, 20.259], [7.218, 7.275, 20.659], [5.357, 6.635, 20.936], [7.719, 3.819, 20.34], [5.273, 1.525, 19.394], [9.326, 5.83, 24.598], [0.578, 1.725, 24.168], [5.83, 9.643, 23.062], [5.262, 7.695, 16.477], [5.828, 5.834, 24.595], [0.786, 8.266, 19.082], [9.365, 8.578, 17.296], [9.143, 9.743, 20.949], [7.581, 0.257, 22.77], [5.828, 3.02, 24.542], [9.329, 3.017, 24.551], [2.328, 9.646, 23.059], [2.325, 8.273, 24.531], [0.578, 8.233, 22.578], [7.579, 6.979, 24.167], [0.578, 0.26, 22.773], [9.328, 4.389, 23.076], [7.588, 2.98, 22.589], [5.825, 8.275, 24.537], [4.358, 4.174, 18.388], [4.079, 8.234, 22.579], [5.791, 4.068, 20.951], [0.803, 4.545, 17.12], [5.594, 0.33, 17.052], [3.965, 9.45, 18.755], [1.93, 10.265, 19.241], [7.51, 5.605, 19.642], [7.583, 8.229, 22.581], [4.077, 5.506, 22.782], [4.287, 0.039, 11.969], [4.082, 0.26, 22.775], [5.828, 4.394, 23.073], [2.33, 3.02, 24.543], [0.299, 2.738, 18.121], [9.353, 1.304, 16.476], [2.801, 7.488, 16.676], [0.577, 6.981, 24.165], [2.617, 4.992, 16.588], [3.946, 8.11, 20.475], [9.327, 0.574, 24.589], [9.348, 2.236, 20.272], [7.58, 5.506, 22.781], [2.326, 4.393, 23.072], [4.08, 2.982, 22.586], [9.074, 1.71, 18.443], [9.697, 5.456, 13.559], [9.344, 9.066, 19.257], [7.553, 7.355, 16.789], [3.901, 9.456, 16.369], [4.177, 6.621, 18.816], [10.312, 6.154, 16.671], [10.444, 0.186, 18.801], [5.769, 0.071, 14.115], [7.293, 0.826, 15.608], [7.923, 0.184, 18.629], [4.207, 6.146, 16.994], [2.952, 3.626, 14.639], [6.091, 2.821, 16.12], [7.668, 2.968, 18.473], [2.548, 6.688, 20.765], [7.311, 9.158, 15.529], [1.967, 1.604, 19.879], [0.82, 5.026, 19.128], [7.98, 8.132, 12.16], [6.446, 5.425, 16.876], [7.311, 8.326, 18.925], [1.806, 4.84, 13.394], [7.0, 8.775, 13.684]]}, "structure_after_r2SCAN": {"cell_angstrom": [10.5, 10.5, 30.0], "elements": "O O O O O Si Si O Si Si Si Si O O O O O O Si O O O Si O Si Si O Si Si O O O O O O Si O O O O Si O O O O Si Si Si O O O Si Si Si O O O O O O O Si O O O Si O O Si Si O O Hf Hf O Hf Hf O Hf O O O O O Hf O O O O Hf O O Hf Hf Hf Hf Hf O Hf O O Hf Hf O O O O O O O O Hf O O Hf O Hf O O O O O Hf O O Hf O O O O O Hf O O O O Hf O Hf O O O Hf O Ta O Ta Gd Gd O O O O Gd O Ta Gd O O O O O O O O O O Ta", "tags": "111000101010110100111100010011000101110011101011010100111101110001110000212121122211121111122121111122212111222222222221211111122122211121121222111111111111111111111111", "positions_angstrom": [[7.168, 0.644, 9.766], [1.07, 8.009, 9.668], [8.476, 10.072, 13.42], [3.056, 2.138, 5.524], [9.836, 2.84, 7.817], [6.588, 8.017, 8.774], [1.462, 9.259, 13.895], [6.633, 6.939, 7.57], [2.674, 8.223, 9.526], [5.746, 5.693, 7.082], [8.183, 5.378, 13.48], [9.728, 3.36, 6.262], [2.17, 9.601, 17.07], [4.306, 1.909, 13.633], [7.892, 8.933, 8.619], [10.03, 1.322, 12.388], [4.562, 0.267, 6.691], [6.863, 2.815, 7.757], [7.867, 6.814, 11.042], [0.194, 3.732, 11.663], [1.265, 2.842, 15.632], [6.556, 7.229, 10.184], [1.737, 2.535, 6.358], [1.404, 1.349, 7.434], [3.181, 6.99, 6.937], [0.257, 6.633, 9.991], [0.522, 5.616, 8.766], [4.098, 9.515, 7.558], [9.662, 10.245, 12.284], [3.012, 8.845, 13.513], [2.936, 9.624, 8.71], [5.341, 8.984, 8.447], [10.031, 4.957, 6.388], [8.442, 2.673, 10.771], [1.696, 6.51, 6.536], [10.004, 2.4, 11.176], [3.429, 8.159, 10.961], [0.925, 8.142, 14.903], [3.284, 7.019, 8.572], [5.412, 4.876, 8.443], [5.264, 0.847, 12.974], [0.392, 1.798, 9.949], [7.645, 5.468, 11.937], [1.871, 3.975, 7.126], [7.543, 4.11, 14.287], [6.883, 3.196, 6.162], [0.605, 5.017, 12.554], [6.521, 4.063, 15.569], [3.531, 8.483, 6.435], [5.011, 4.618, 15.246], [0.426, 2.668, 5.402], [4.089, 8.806, 12.28], [5.512, 3.273, 8.557], [0.095, 1.511, 8.389], [9.142, 6.753, 10.065], [0.478, 9.362, 12.609], [0.79, 6.186, 11.442], [7.651, 6.694, 14.313], [6.562, 4.777, 6.033], [6.537, 1.53, 12.207], [9.234, 9.94, 10.755], [8.447, 10.23, 9.368], [9.449, 0.382, 8.292], [4.343, 6.039, 6.357], [8.344, 2.953, 5.554], [6.985, 1.949, 10.712], [5.767, 2.834, 10.09], [5.407, 8.047, 12.914], [0.892, 5.282, 7.228], [4.426, 1.811, 6.315], [4.299, 2.592, 7.738], [5.72, 2.302, 5.467], [8.042, 1.257, 24.106], [6.302, 9.906, 19.06], [2.789, 0.114, 24.526], [1.002, 5.95, 20.643], [4.541, 1.264, 24.106], [6.174, 8.861, 20.794], [1.096, 7.617, 16.781], [2.786, 5.368, 24.534], [1.038, 2.517, 22.527], [9.789, 7.807, 24.475], [9.781, 6.886, 20.232], [1.548, 0.207, 14.617], [1.209, 2.694, 20.274], [6.294, 0.114, 24.529], [2.824, 3.747, 20.921], [2.908, 9.021, 20.896], [3.421, 1.445, 16.804], [5.13, 1.972, 17.631], [10.054, 4.206, 20.971], [1.036, 5.043, 22.719], [4.537, 6.518, 24.104], [1.371, 0.998, 16.39], [9.79, 9.175, 22.997], [4.57, 4.627, 20.221], [7.675, 6.805, 20.6], [5.802, 6.224, 20.846], [8.145, 3.388, 20.323], [5.592, 1.149, 19.371], [9.787, 5.366, 24.536], [1.038, 1.26, 24.107], [6.29, 9.178, 23.001], [5.615, 7.332, 16.47], [6.289, 5.37, 24.533], [1.197, 7.894, 18.986], [9.753, 8.295, 17.228], [9.63, 9.32, 20.92], [8.041, -0.208, 22.708], [6.288, 2.556, 24.481], [9.79, 2.552, 24.489], [2.788, 9.181, 22.997], [2.786, 7.809, 24.47], [1.038, 7.769, 22.517], [8.04, 6.514, 24.106], [1.038, -0.204, 22.711], [9.788, 3.924, 23.014], [8.048, 2.515, 22.528], [6.285, 7.81, 24.476], [4.76, 3.806, 18.344], [4.54, 7.77, 22.517], [6.228, 3.672, 20.901], [1.1, 4.21, 17.154], [5.997, 0.028, 17.054], [4.368, 9.055, 18.701], [2.335, 9.821, 19.197], [7.97, 5.155, 19.597], [8.044, 7.764, 22.519], [4.538, 5.042, 22.72], [4.529, -0.172, 11.924], [4.542, -0.204, 22.713], [6.289, 3.93, 23.011], [2.791, 2.555, 24.481], [0.666, 2.372, 18.125], [9.721, 0.953, 16.494], [3.146, 7.152, 16.598], [1.037, 6.516, 24.103], [2.9, 4.662, 16.617], [4.382, 7.694, 20.427], [9.788, 0.109, 24.527], [9.776, 1.846, 20.27], [8.041, 5.042, 22.72], [2.786, 3.928, 23.01], [4.541, 2.517, 22.524], [9.461, 1.274, 18.461], [9.791, 5.331, 13.499], [9.747, 8.645, 19.219], [7.938, 7.02, 16.726], [4.3, 9.145, 16.299], [4.528, 6.244, 18.796], [10.648, 5.832, 16.672], [10.844, -0.204, 18.773], [5.949, -0.179, 14.107], [7.685, 0.57, 15.556], [8.296, -0.241, 18.704], [4.525, 5.807, 16.968], [3.129, 3.481, 14.546], [6.412, 2.492, 16.033], [8.015, 2.507, 18.489], [2.983, 6.261, 20.75], [7.563, 8.876, 15.501], [2.35, 1.164, 19.812], [1.259, 4.642, 19.126], [8.11, 7.992, 12.124], [6.893, 5.038, 16.79], [7.744, 7.879, 18.903], [1.925, 4.793, 13.391], [7.136, 8.554, 13.668]]}, "run_times": ["melt and quench of 2 cells with the learned potential PET-MAD, 64 runs (168 atoms): 2,312 to 5,656 s each on 4 vCPUs (AMD EPYC, Intel Xeon).", "r²SCAN relaxation in VASP, 128 runs (168 atoms): 1,260 to 5,704 s each on 16 vCPUs (AMD EPYC, Intel Xeon).", "HSE06 single point in VASP, 4 runs (168 atoms): 2,047 to 4,325 s each on 16 vCPUs (AMD EPYC)."]}